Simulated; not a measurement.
{"formula": "Pd2Pt5Zn2", "space_group": "C2/m", "property": "plasma frequency and Fermi velocity", "method": {"name": "r²SCAN", "program": "The DFT code and BoltzTraP2 26.3.1", "known_error": "In our tests on 28 metals, its plasma frequencies missed the measured ones by 13% in the median and were mostly too high, most of all in the magnets Fe and FeSn, at 1.7 and 2.6 times the measured."}, "notes": ["The sums over the Fermi surface are at 300 K, without spin–orbit coupling. The plasma frequency is Drude's, unscreened. All electrons are taken to have one mean free path λ, which isn't calculated. Correlations that make electrons heavier are left out."], "caution": "Some of these results are doubtful; see the notes after them.", "values": {"plasma_frequency_eV": 3.77, "rms_fermi_velocity_1e5_m_per_s": 3.1, "resistivity_times_mean_free_path_1e-16_ohm_m2": 12.1, "lowest_plasma_frequency_eV": 3.23, "highest_plasma_frequency_eV": 4.07, "resistivity_times_mean_free_path_along_best_axis_1e-16_ohm_m2": 10.8, "resistivity_times_mean_free_path_along_worst_axis_1e-16_ohm_m2": 15.9}, "structure": {"cell": {"a": 8.642, "b": 3.921, "c": 8.198, "beta": 106.76}, "sites": [["Pd", "4i", 0.3312, 0, 0.4396], ["Pt", "2a", 0, 0, 0], ["Pt", "4i", 0, 0, 0.6685], ["Pt", "4i", 0.3301, 0, 0.7896], ["Zn", "4i", 0.3401, 0, 0.118]], "relaxed_in": "r²SCAN", "starting_structure": "a calculated one from the Alexandria database"}, "ground_state": {"method": "r²SCAN", "program": "dft", "energy_above_hull_meV_per_atom": 30, "magnetic_order": "none"}, "notes_on_the_results": {"notes": ["The plasma frequency is 4.07 eV at 9° from [10−1], 3.94 along b and 3.23 at 6° from [101], with a root mean square of 3.77. On their own k-mesh, these sums have 0.83 states per eV and atom at the Fermi level.", "The resistivity times λ is 10.8 × 10⁻¹⁶ Ω m² at 3° from [10−1], 10.9 along b and 15.9 along [101], with a harmonic mean of 12.1.", "A check of the slopes at some points suggests that the interpolation makes the plasma frequency about 3% too low."]}, "run_times": {"this_property": ["r²SCAN single point with band energies, 19 runs (9 atoms, 320 k-points): from 11 s (bands at 320 k-points) to 41 s (bands at 1,214 k-points) on 16 vCPUs (AMD EPYC), summing to 7.0 min.", "BoltzTraP2, band interpolation and Boltzmann transport, 3 runs (9 atoms, 7 bands): from 6 s (164 irreducible k-points) to 12 s (1,214 irreducible k-points) on 4 vCPUs (AMD EPYC), summing to 25 s.", "BoltzTraP2, band interpolation and Boltzmann transport, 2 runs (9 atoms, 7 bands): 50 s (3,588 irreducible k-points) and 4.9 min (10,226 irreducible k-points) on 32 vCPUs (AMD EPYC).", "Together these used 5.0 vCPU-hours."]}}